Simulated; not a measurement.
{"formula": "MnAu6Sn", "space_group": "C2/m", "property": "electric field gradients and quadrupole couplings", "method": {"name": "r²SCAN", "program": "dft", "known_error": "These runs use the DFT code's usual PAW data, as the ground state did."}, "notes": ["The gradients are for atoms at rest. Vzz is the tensor's principal value of largest size. A coupling is the size of eQVzz/h, for the isotope's tabulated quadrupole moment Q (Stone, IAEA, INDC(NDS)-0833, 2021). A site's number counts its element's sites in the structure's order.", "Spin–orbit coupling is left out, which can move the gradients at and beside Au and Sn. In our tests it moved some heavy elements' by next to nothing, and Bi's in Bi₂Se₃ by over half.", "The gradients are those of the magnetic state, whose order, uneven filling of the orbitals or slight distortion can give a site a gradient or an asymmetry that the structure's symmetry forbids. Where it makes a site's atoms differ, the largest is given. An NQR line leaves out the hyperfine field of that order, which would split it.", "The remaining notes are on the crystal's structure and ground state.", "A non-collinear magnetic order, of which none was calculated, may be lower.", "r²SCAN can give a metal moments that are too large, or that the real one lacks, and can choose the wrong order."], "caution": "Some of these results are doubtful; see the notes after them.", "structure": {"cell": {"a": 9.391, "b": 4.113, "c": 8.25, "beta": 115.58}, "sites": [["Mn", "2a", 0, 0, 0], ["Au", "4i", 0.2408, 0, 0.363], ["Au", "4i", 0.2588, 0, 0.8842], ["Au", "4i", 0.5018, 0, 0.7572], ["Sn", "2c", 0, 0, 0.5]], "relaxed_in": "r²SCAN", "starting_structure": "a calculated one from the Alexandria database"}, "values": {"sites": {"Mn": {"Vzz_1e21_V_per_m2": 1.21, "asymmetry": 0.39, "isotope": "55Mn", "quadrupole_coupling_size_MHz": 9.67, "highest_NQR_line_MHz": 2.82}, "Au1": {"Vzz_1e21_V_per_m2": 3.28, "asymmetry": 0.82, "Vzz_axis": "at 35° to its shortest bond (to Mn)", "isotope": "197Au", "quadrupole_coupling_size_MHz": 43.4, "highest_NQR_line_MHz": 24.0}, "Au2": {"Vzz_1e21_V_per_m2": 3.88, "asymmetry": 0.4, "Vzz_axis": "at 29° to its shortest bond (to Au)", "isotope": "197Au", "quadrupole_coupling_size_MHz": 51.4, "highest_NQR_line_MHz": 26.4}, "Au3": {"Vzz_1e21_V_per_m2": -9.9, "asymmetry": 0.23, "Vzz_axis": "at 47° to its shortest bond (to Au)", "isotope": "197Au", "quadrupole_coupling_size_MHz": 131, "highest_NQR_line_MHz": 66.1}, "Sn": {"Vzz_1e21_V_per_m2": 4.97, "asymmetry": 0.37}}}, "ground_state": {"method": "r²SCAN", "program": "dft", "energy_above_hull_meV_per_atom": 47, "magnetic_order": "ferromagnetic"}, "notes_on_the_results": {"notes": ["By Löwdin's projections in the DFT code, Au1's d orbitals hold 9.73 electrons, and dxy + dx²−y² − (dxz + dyz)/2 − dz² is +0.01, with z along the axis of Vzz; Au2's d orbitals hold 9.74 electrons, and dxy + dx²−y² − (dxz + dyz)/2 − dz² is 0.00, with z along the axis of Vzz; Au3's d orbitals hold 9.74 electrons, and dxy + dx²−y² − (dxz + dyz)/2 − dz² is −0.02, with z along the axis of Vzz. These counts move charge from anions to cations, so they compare only between sites with like neighbours, and to about 0.03 electron. A positive imbalance makes Vzz more positive, but uneven p orbitals, which aren't counted, often outweigh it.", "The gradient at Au1, Au2 and Au3 is less sure than the known error says. Those of linear gold(I) were 11 to 38% too small, and those of square-planar gold(III) up to 1.9 mm/s off, most of all where the measured one is near zero.", "At Mn and Sn, a coarser mesh of k-points may change the gradient by up to a quarter, or by 0.04 × 10²¹ V/m² where it is small.", "Where the asymmetry is near 1, Vzz's sign and axis say little."]}, "run_times": {"this_property": ["r²SCAN single point with electric field gradients, 3 runs (8 atoms, 2,880 k-points, spin-polarised): 2.2 to 3.8 min each on 16 vCPUs (Intel Xeon), summing to 9.8 min.", "r²SCAN search for the lowest filling of the orbitals with electric field gradients (8 atoms, 2,880 k-points, spin-polarised): 4.8 min on 16 vCPUs (Intel Xeon).", "r²SCAN single point with electric field gradients on a coarser k-mesh as a check, 3 runs (8 atoms, 1,344 k-points, spin-polarised): 80 s to 3.9 min each on 16 vCPUs (Intel Xeon), summing to 6.9 min.", "r²SCAN search for the lowest filling of the orbitals with electric field gradients on a coarser k-mesh as a check (8 atoms, 1,344 k-points, spin-polarised): 96 s on 16 vCPUs (Intel Xeon).", "r²SCAN single point (8 atoms, 720 k-points, spin-polarised): 35 s on 16 vCPUs (AMD EPYC).", "Together these used 6.3 vCPU-hours."]}}